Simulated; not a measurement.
{"formula": "Ge2TeSe", "space_group": "R3m", "property": "lattice thermal conductivity", "of": {"temperature_K": 600}, "method": {"name": "the phonons' Boltzmann equation with three-phonon, four-phonon and isotope scattering, and wave-like tunnelling between branches, on forces from r²SCAN+rVV10", "program": "The DFT code, phono3py 4.13 and FourPhonon 1.3, with our own scripts for the force constants", "known_error": "In our test of r²SCAN+rVV10 near 300 K on 14 crystals of layers or chains, and none of molecules, it was typically a factor of 1.4 from the measured value, and mostly too high."}, "notes": ["Te and Se are ordered here on sites with like surroundings, over which a real sample may mix them at random. The conductivity is the ordered model's. Scattering by disorder is left out, so the disordered alloy's may be several times lower, above all where it mixes unlike masses.", "The conductivity is a mean over directions, for the perfect lattice as it is at 0 K, whether or not that survives to this temperature.", "The force constants were fitted to the forces in 150 randomly displaced supercells, with Born charges found by perturbation theory with r²SCAN.", "Across weak bonds the value is the least sure: in three layered crystals, other random supercells moved it by 11 to 24%, and the ratio of the best direction to the worst by up to 37%.", "The strongest bonds set the cubic forces' share, which says little of a loosely held atom.", "The carriers' medians are weighted by the heat that each mode carries, and that of the free path needn't be the product of the other two. These medians follow whichever modes still carry the heat, so more scattering can raise them.", "The carriers' speed along a direction is only its part that way, and the figures that name no direction are of the mean.", "Branches are counted from the lowest at each wavevector.", "The phonons' mesh has 3,969 wavevectors, and a listed mode's share of the heat is that of all its equivalent wavevectors together. The modes nearest Γ also stand for the longer waves that the mesh misses, so their shares, and those of the lowest frequencies, depend on the mesh. The four-phonon rates are sampled at random, so the lifetime and share of a mode that is scattered mostly that way can be far off.", "Tunnelling between branches is in the conductivity, and is left out of the shares of the heat and of the medians.", "The grains' walls are taken to scatter every phonon. The values by axis within one grain have the bulk crystal's tunnelling.", "An element's sites are numbered in the order in which the structure lists them.", "Wavevectors q are in the reciprocal axes of the conventional cell.", "The values leave out spin–orbit coupling.", "The remaining notes are on the crystal's structure and ground state.", "With spin–orbit coupling a gap in r²SCAN+rVV10 is usually too narrow, so it needn't be nearer the real one than the gap without."], "caution": "Some of these results are doubtful; see the notes after them.", "structure": {"cell": {"a": 3.941, "c": 23.933}, "sites": [["Ge", "3a", 0, 0, 0], ["Ge", "3a", 0, 0, 0.17], ["Te", "3a", 0, 0, 0.5681], ["Se", "3a", 0, 0, 0.3864]], "relaxed_in": "r²SCAN+rVV10", "starting_structure": "a calculated one from the Alexandria database"}, "values": {"conductivity_W_per_m_K": 1.4, "conductivity_by_axis_W_per_m_K": {"a": 1.9, "b": 1.9, "c": 0.36}, "isotopically_pure_conductivity_W_per_m_K": 1.4, "conductivity_in_100_nm_grains_W_per_m_K": 1.2, "conductivity_by_axis_within_one_100_nm_grain_W_per_m_K": {"a": 1.6, "b": 1.6, "c": 0.3}, "frequency_below_which_heat_is_carried_in_100_nm_grains_cm-1": {"50%": 54, "90%": 88}, "percent_of_heat_by_the_lowest_three_branches_in_100_nm_grains": 69, "lattice_thermal_diffusivity_mm2_per_s": 0.89, "isochoric_heat_capacity_MJ_per_m3_K": 1.53, "heat_carriers": {"median_free_path_nm": 6.5, "median_speed_km_per_s": 1.5, "median_lifetime_ps": 4.2, "percent_of_heat_capacity_that_carries_half_the_heat": 3.9}, "heat_carriers_along_the_best_direction": {"median_speed_km_per_s": 1.3, "median_lifetime_ps": 4.0, "percent_of_heat_capacity_that_carries_half_the_heat": 2.7}, "heat_carriers_along_the_worst_direction": {"median_speed_km_per_s": 0.88, "median_lifetime_ps": 6.9, "percent_of_heat_capacity_that_carries_half_the_heat": 0.44}, "frequency_below_which_heat_is_carried_cm-1": {"50%": 46, "90%": 86}, "percent_of_heat_by_frequency_cm-1": {"0 to 10": 2, "10 to 20": 16, "20 to 30": 11, "30 to 40": 13, "40 to 50": 11, "50 to 60": 9, "60 to 70": 13, "70 to 80": 11, "80 to 90": 7, "90 to 100": 3, "over 100": 5}, "percent_of_heat_by_branch": {"1": 14, "2": 30, "3": 29, "4": 7, "5": 7, "6": 8, "7 to 12": 5}, "modes_that_carry_the_most_heat": [{"branch": 3, "at": "q = (1/21, 0, 0)", "equivalent_wavevectors": 6, "frequency_cm-1": 18, "speed_km_per_s": 3.7, "lifetime_ps": 38, "percent_of_heat": 4.7}, {"branch": 2, "at": "q = (1/21, 0, 0)", "equivalent_wavevectors": 6, "frequency_cm-1": 10, "speed_km_per_s": 2.2, "lifetime_ps": 65, "percent_of_heat": 2.7}, {"branch": 3, "at": "q = (1/21, 0, 1/3)", "equivalent_wavevectors": 6, "frequency_cm-1": 20, "speed_km_per_s": 3.2, "lifetime_ps": 22, "percent_of_heat": 1.8}, {"branch": 3, "at": "q = (0, 1/21, 1/3)", "equivalent_wavevectors": 6, "frequency_cm-1": 22, "speed_km_per_s": 3.4, "lifetime_ps": 19, "percent_of_heat": 1.8}, {"branch": 3, "at": "q = (1/21, 1/21, 1/3)", "equivalent_wavevectors": 12, "frequency_cm-1": 32, "speed_km_per_s": 3.2, "lifetime_ps": 11, "percent_of_heat": 1.4}, {"branch": 2, "at": "q = (1/21, 1/21, 1/3)", "equivalent_wavevectors": 12, "frequency_cm-1": 19, "speed_km_per_s": 2.2, "lifetime_ps": 17, "percent_of_heat": 1.1}, {"branch": 3, "at": "q = (1/21, 1/21, 0)", "equivalent_wavevectors": 6, "frequency_cm-1": 30, "speed_km_per_s": 3.4, "lifetime_ps": 13, "percent_of_heat": 1.1}, {"branch": 1, "at": "q = (1/21, 0, 0)", "equivalent_wavevectors": 6, "frequency_cm-1": 7, "speed_km_per_s": 1.9, "lifetime_ps": 34, "percent_of_heat": 1.1}], "heat_capacity_weighted_anharmonic_linewidth_percent_of_frequency": 4.2, "that_linewidth_without_four_phonon_scattering_percent": 2.8, "cubic_forces_at_classical_thermal_displacements_percent_of_harmonic": 27, "four_phonon_percent_of_heat_carrying_phonons_scattering": 18, "tunnelling_percent_of_conductivity": 7}, "ground_state": {"method": "r²SCAN+rVV10", "program": "dft", "energy_above_hull_meV_per_atom": 85, "magnetic_order": "none"}, "notes_on_the_results": {"notes": ["The conductivity would be 29% higher without four-phonon scattering, and 8% lower in the relaxation-time approximation.", "Our own correction for the longest sound waves, which phono3py's mesh samples poorly, gives 6% of the conductivity.", "Tunnelling isn't calculated again for the mean values without four-phonon scattering, with one isotope of each element and in grains, but is held at 0.09 W/(m K).", "By the fitted force constants, the lowest optical mode at Γ is 52 cm⁻¹, moving the atoms mostly perpendicular to c, with 47% of its kinetic energy on Ge (31% on Ge1 and 16% on Ge2), 27% on Te and 26% on Se; and the lowest mode of the waves that double the cell, at q = (0, 0, 3/2), is 20 cm⁻¹, moving the atoms mostly perpendicular to c, with 41% of its kinetic energy on Ge (22% on Ge2 and 19% on Ge1), 38% on Te and 20% on Se. Under 40 cm⁻¹ the fit can be off by tens of cm⁻¹, and can hide a weak instability.", "At 600 K its phonons are strongly damped. Heat then also shifts their frequencies, which is left out, and can change the value by a third or more.", "A separate calculation of its harmonic spectrum, by frozen waves, found no imaginary mode at its own wavevectors.", "The remaining notes are on the crystal's structure and ground state.", "Another structure of this formula, one from the Materials Project in space group R-3m, whose strongest bonds, judged by their lengths, form a three-dimensional network, lies 11 meV per atom below the crystal.", "In r²SCAN+rVV10, a gap as narrow as this crystal's is often half the real one, or less."]}, "run_times": {"this_property": ["Drawing of randomly displaced supercells: 1 s on 4 vCPUs (AMD EPYC).", "r²SCAN+rVV10 single point, 154 runs: from 10 s (16 atoms, 48 k-points) to 48 s (32 atoms, 60 k-points) on 16 vCPUs (AMD EPYC), summing to 53 min.", "r²SCAN DFPT permittivity and Born charges with their ground state (4 atoms, 256 k-points, 864-point k-mesh for the density and further k-points of its own for the field's response): 77 s on 4 vCPUs (AMD EPYC).", "phono3py and FourPhonon, phonon Boltzmann transport with three-phonon scattering and randomly sampled four-phonon processes, after a fit of force constants to given forces (4 atoms, 3,969 three-phonon q-points): 5.7 min on 16 vCPUs (AMD EPYC).", "Together these used 16 vCPU-hours."]}}